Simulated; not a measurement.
{"formula": "BaSrLaNbO6", "space_group": "P222", "property": "band gap", "method": {"name": "HSE06, without phonons or spin–orbit coupling, but for the values that name the coupling", "program": "dft"}, "values": {"band_gap_eV": 4.65, "gap_type": "direct", "valence_top_at": "Γ", "conduction_bottom_at": "Γ", "least_direct_gap_eV": 4.65, "band_gap_with_spin_orbit_eV": 4.64}, "structure": {"cell": {"a": 8.595, "b": 8.589, "c": 8.534}, "sites": [["Ba", "1a", 0, 0, 0], ["Ba", "1b", 0.5, 0, 0], ["Ba", "1c", 0, 0.5, 0], ["Ba", "1g", 0, 0.5, 0.5], ["Sr", "1d", 0, 0, 0.5], ["Sr", "1e", 0.5, 0.5, 0], ["Sr", "1f", 0.5, 0, 0.5], ["Sr", "1h", 0.5, 0.5, 0.5], ["La", "4u", 0.2519, 0.251, 0.2507], ["Nb", "4u", 0.2533, 0.2488, 0.745], ["O", "4u", 0.0241, 0.2713, 0.7851], ["O", "4u", 0.2036, 0.207, 0.5208], ["O", "4u", 0.2406, 0.022, 0.7927], ["O", "4u", 0.2738, 0.4775, 0.7006], ["O", "4u", 0.2968, 0.2905, 0.9741], ["O", "4u", 0.4795, 0.2244, 0.6972]], "relaxed_in": "r²SCAN", "starting_structure": "a calculated one from the Materials Project"}, "ground_state": {"method": "r²SCAN", "program": "dft", "energy_above_hull_meV_per_atom": 38, "band_gap_eV": 3.66, "magnetic_order": "none"}, "notes_on_the_results": {"notes": ["The gap with spin–orbit coupling is HSE06's, less the 0.01 eV that the coupling takes from the gap in r²SCAN on this structure."], "on_the_method": {"known_error": "In our tests on 35 oxides of early transition metals to which it gave over 4 eV, HSE06's gap was always wider than the measured one, mostly an edge of absorption, by 1.0 eV on average."}}, "run_times": {"this_property": ["HSE06 single point with band energies (40 atoms, 3×3×3 k-mesh, bands at 9 k-points): 3.0 min on 32 vCPUs (Intel Xeon).", "r²SCAN+SOC single point with band energies (40 atoms, 3×3×3 k-mesh, with a search for the band edges over many further k-points): 7.6 min on 16 vCPUs (Intel Xeon).", "Together these used 3.6 vCPU-hours.", "Of these, the runs added for a study of the band edges with spin–orbit coupling (methods run: r²SCAN+SOC) used 2.0 vCPU-hours.", "A calculation may also rest on runs that weren't added for it."]}}